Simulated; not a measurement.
{"formula": "Ta2MnNi9", "space_group": "P4/mmm", "property": "plasma frequency and Fermi velocity", "method": {"name": "r²SCAN", "program": "The DFT code and BoltzTraP2 26.3.1", "known_error": "In our tests on 28 metals, its plasma frequencies missed the measured ones by 13% in the median and were mostly too high, most of all in the magnets Fe and FeSn, at 1.7 and 2.6 times the measured."}, "notes": ["BoltzTraP2 interpolated the bands from 1235 irreducible k-points. The sums over the Fermi surface are at 300 K, without spin–orbit coupling. The plasma frequency is Drude's, unscreened. All electrons are taken to have one mean free path λ, which isn't calculated. Correlations that make electrons heavier are left out.", "These are the figures of the magnetic order that is given, and can change much with that order.", "The remaining notes are on the crystal's structure and ground state.", "r²SCAN can give a metal moments that are too large, or that the real one lacks, and can choose the wrong order."], "caution": "The crystal's structure or ground state is in some doubt; see the notes after the results.", "structure": {"cell": {"a": 3.62, "c": 10.792}, "sites": [["Ta", "2g", 0, 0, 0.3259], ["Mn", "1a", 0, 0, 0], ["Ni", "1c", 0.5, 0.5, 0], ["Ni", "2e", 0, 0.5, 0.5], ["Ni", "2h", 0.5, 0.5, 0.3353], ["Ni", "4i", 0, 0.5, 0.166]], "relaxed_in": "r²SCAN", "starting_structure": "a calculated one from the Alexandria database"}, "values": {"plasma_frequency_eV": 2.03, "rms_fermi_velocity_1e5_m_per_s": 3.6, "resistivity_times_mean_free_path_1e-16_ohm_m2": 54.7, "lowest_plasma_frequency_eV": 1.49, "highest_plasma_frequency_eV": 2.25, "resistivity_times_mean_free_path_along_best_axis_1e-16_ohm_m2": 43.1, "resistivity_times_mean_free_path_along_worst_axis_1e-16_ohm_m2": 119}, "ground_state": {"method": "r²SCAN", "program": "dft", "energy_above_hull_meV_per_atom": 26, "magnetic_order": "antiferromagnetic", "kind_of_order_is_decided_in_this_method": false}, "notes_on_the_results": {"notes": ["The plasma frequency is 2.25 eV in the ab plane and 1.49 along c, with a root mean square of 2.03. On their own k-mesh, these sums have 0.14 states per eV and atom at the Fermi level.", "The resistivity times λ is 43.1 × 10⁻¹⁶ Ω m² in the ab plane and 119 along c, with a harmonic mean of 54.7.", "The remaining notes are on the crystal's structure and ground state.", "The magnetic order is undecided, since the lowest states are too close to rank with confidence."]}, "run_times": {"this_property": ["r²SCAN single point with band energies, 20 runs (24 atoms, 392 k-points, spin-polarised): from 38 s (bands at 45 k-points) to 2.3 min (bands at 160 k-points) on 16 vCPUs (AMD EPYC), summing to 33 min.", "BoltzTraP2, band interpolation and Boltzmann transport, 5 runs (24 atoms, 30 bands): from 9 s (45 irreducible k-points) to 28 s (1,235 irreducible k-points) on 4 vCPUs (AMD EPYC), summing to 75 s.", "Together these used 9.0 vCPU-hours."]}}